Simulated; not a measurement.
{"formula": "AgIn4Sn4", "space_group": "I-42m", "property": "Bader charges", "method": {"name": "r²SCAN, with Bader's analysis of the density", "program": "our DFT code", "known_error": "In our tests on over 100 crystals, our DFT code's and VASP's mean charges of an element differed by 0.01 e in the median, and by about 0.3 e at most, in perchlorates, where our DFT code's match a calculation with all the electrons."}, "notes": ["A Bader charge is not an oxidation state: in a salt it's usually smaller, and in an alloy it also counts how the atoms share the space.", "Our own script averages the atoms' charges, and gives any maximum of the density on a bond between two like atoms of a non-metal or metalloid to those atoms.", "Electrons between the atoms, as in an electride, count as an atom's unless the density has a maximum there.", "The values leave out spin–orbit coupling.", "The remaining notes are on the crystal's structure and ground state.", "r²SCAN puts grey tin, the reference for Sn, about 0.1 eV per atom too far below white tin, the metal (against the real difference in Mehl et al., arXiv:2010.07168). So a metal's formation energy can be about 0.1 eV too high for each Sn atom, as our fit to measured intermetallics also finds, with a wide scatter. That changes its energy above the hull only where elemental Sn is a competing phase."], "caution": "The crystal's structure or ground state is in some doubt; see the notes after the results.", "values": {"mean_charges_e": {"Ag": -0.48, "In": 0.2, "Sn": -0.08}, "mean_basin_volumes_Å3": {"Ag": 20.9, "In": 25.9, "Sn": 30.3}}, "structure": {"cell": {"a": 6.301, "c": 12.381}, "sites": [["Ag", "2a", 0, 0, 0], ["In", "8i", 0.2346, 0.2346, 0.3712], ["Sn", "8i", 0.2625, 0.2625, 0.1301]], "relaxed_in": "r²SCAN", "starting_structure": "a calculated one from the Alexandria database"}, "ground_state": {"method": "r²SCAN", "program": "our DFT code", "energy_above_hull_meV_per_atom": 104, "magnetic_order": "none"}, "notes_on_the_results": {"notes": ["The remaining notes are on the crystal's structure and ground state.", "The crystal's relaxation moved far from the starting structure."]}, "run_times": {"this_property": ["Our DFT code, r²SCAN single point with Bader charges (9 atoms, 392 k-points): 58 s on 4 vCPUs (Intel Xeon)."]}}